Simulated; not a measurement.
{"formula": "NbNiCu", "space_group": "P6/mmm", "property": "Bader charges", "method": {"name": "r²SCAN, with Bader's analysis of the density", "program": "our DFT code", "known_error": "In our tests on over 100 crystals, our DFT code's and VASP's mean charges of an element differed by 0.01 e in the median, and by about 0.3 e at most, in perchlorates, where our DFT code's match a calculation with all the electrons."}, "notes": ["A Bader charge is not an oxidation state: in a salt it's usually smaller, and in an alloy it also counts how the atoms share the space.", "Our own script averages the atoms' charges, and gives any maximum of the density on a bond between two like atoms of a non-metal or metalloid to those atoms.", "Electrons between the atoms, as in an electride, count as an atom's unless the density has a maximum there."], "structure": {"cell": {"a": 4.178, "c": 5.223}, "sites": [["Nb", "2e", 0, 0, 0.2384], ["Ni", "2c", "1/3", "2/3", 0], ["Cu", "2d", "1/3", "2/3", 0.5]], "relaxed_in": "r²SCAN", "starting_structure": "a calculated one from the Alexandria database"}, "values": {"mean_charges_e": {"Nb": 0.96, "Ni": -0.53, "Cu": -0.43}, "mean_basin_volumes_Å3": {"Nb": 13.7, "Ni": 12.8, "Cu": 13.0}}, "ground_state": {"method": "r²SCAN", "program": "our DFT code", "energy_above_hull_meV_per_atom": 66, "magnetic_order": "none"}, "run_times": {"this_property": ["Our DFT code, r²SCAN single point with Bader charges (6 atoms, 1,440 k-points): 29 s on 4 vCPUs (Intel Xeon)."]}}